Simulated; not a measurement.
{"formula": "CoNi3", "space_group": "P4/nmm", "property": "magnetic moments under pressure", "method": {"name": "r²SCAN, from cells of slightly less and more volume with the shape and atoms relaxed, at 0 K", "program": "dft", "known_error": "In our tests of r²SCAN on three strongly magnetic metals, the net moment's fall with pressure was within 12% of the measured one in two of them, but three times too small in YFe₂, and in 29 crystals whose d ln m/d ln V was 1 or more, another meta-GGA found no magnetic order in half, and typically differed by a factor of two in the rest."}, "notes": ["The remaining notes are on the crystal's structure and ground state.", "r²SCAN puts the magnetic metals Cr, Fe and Co too low in energy beside many of their compounds, so one that has been made can seem unstable, most of all where that element is among its competing phases.", "r²SCAN can give a metal moments that are too large, or that the real one lacks, and can choose the wrong order."], "values": {"log_moment_slope_with_log_volume": 0.57, "hydrostatic_bulk_modulus_GPa": 218}, "structure": {"origin_choice": 2, "cell": {"a": 2.466, "c": 13.922}, "sites": [["Co", "2c", 0.25, 0.25, 0.0622], ["Ni", "2c", 0.25, 0.25, 0.3136], ["Ni", "2c", 0.25, 0.25, 0.5623], ["Ni", "2c", 0.25, 0.25, 0.8122]], "relaxed_in": "r²SCAN", "starting_structure": "a calculated one from the Alexandria database"}, "ground_state": {"method": "r²SCAN", "program": "dft", "energy_above_hull_meV_per_atom": 16, "magnetic_order": "ferromagnetic"}, "notes_on_the_results": {"notes": ["With 2% less and more volume (steps of 0.02 in ln V), and the shape and atoms relaxed, in the same magnetic order, the pressure changes by +4.59 and −4.14 GPa, which is a bulk modulus of 218 GPa. Each 1% of volume changes a by 0.33% and c by 0.33%.", "The integral of the spin density's size, which is 1.19 μB per atom, changes by −1.07% when squeezed and by +1.19% when stretched, so d ln m/d ln V is 0.57. The net moment changes by −0.033 and +0.039 μB per formula unit."]}, "run_times": {"this_property": ["r²SCAN relaxation in a fixed cell, 5 runs (8 atoms, 1,024 k-points, spin-polarised): from 21 s (1 step) to 39 s (3 steps) on 16 vCPUs (Intel Xeon), summing to 2.7 min."]}}